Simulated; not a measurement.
{"formula": "CaBi2Te4", "space_group": "R-3m", "property": "Seebeck coefficient against doping and temperature", "of": {"carriers": "holes"}, "method": {"name": "Boltzmann equation at a constant relaxation time, on r²SCAN's bands with spin–orbit coupling and without rVV10", "program": "The DFT code and BoltzTraP2 26.3.1", "known_error": "In our tests on six undoped semimetals at 300 K, it had the wrong sign in four, and missed the measured coefficients by 9 to 177 μV/K. In later tests with the DFT code on ScAs and WSi₂, whose bands overlap by over 1 eV, it had the right signs, and missed their small coefficients by up to 7 μV/K. In our tests on 18 doped crystals with gaps under 1 eV in r²SCAN, it missed 76 measured coefficients by 24 μV/K in the median, and nine in ten by under 100. Our checks add no k-points between the lines that a note describes, so a value can occasionally be off by several times what they show, above all where many bands cross near an edge, as in a supercell."}, "notes": ["The undoped values hang on the gap, and the coefficient above all on the assumption that electrons and holes have the same relaxation time.", "Each mass is that of one parabolic band with as many holes and the same conductivity or Seebeck coefficient. Those are of the holes alone, and count the undoped crystal's own among them.", "The values without an axis are for grains of all orientations side by side.", "While one sign of carrier conducts, the coefficient depends on how the relaxation time changes with energy, and not on its length. The second set of values has scattering in proportion to the density of states, which in doped crystals missed measurements by more, nearly always falling short, and sometimes had the wrong sign.", "Doping only moves the Fermi level in the static crystal's bands, which is crude at 10²¹ per cm³. Phonon drag and polarons are left out, and whether the crystal can be so doped or so heated isn't calculated.", "The remaining notes are on the crystal's structure and ground state.", "Without spin–orbit coupling, the gap in r²SCAN+rVV10 of a compound of Pb, Bi or Po can be far wider than the real one, as it is in PbTe and Bi₂Te₃.", "With spin–orbit coupling a gap in r²SCAN+rVV10 is usually too narrow, so it needn't be nearer the real one than the gap without."], "caution": "Some of these results are doubtful; see the notes after them.", "structure": {"cell": {"a": 4.423, "c": 42.693}, "sites": [["Ca", "3a", 0, 0, 0], ["Bi", "6c", 0, 0, 0.4251], ["Te", "6c", 0, 0, 0.1311], ["Te", "6c", 0, 0, 0.2898]], "relaxed_in": "r²SCAN+rVV10", "starting_structure": "a calculated one, made by putting other elements into a structure from the Materials Project or the Crystallography Open Database and relaxing it with the learned potential PET-OMat"}, "values": {"net_doping_per_cm3": [1e+18, 1e+19, 1e+20, 1e+21], "seebeck_coefficient_microvolt_per_K": {"300 K": [90, 182, 69, 21], "600 K": [-47, 93, 127, 52], "900 K": [-44, 0, 149, 83]}, "seebeck_coefficient_with_scattering_by_density_of_states_microvolt_per_K": {"300 K": [-81, null, 26, -4], "600 K": [null, -77, 11, -13], "900 K": [-56, -61, -32, -15]}, "seebeck_coefficient_by_axis_microvolt_per_K": {"a": {"300 K": [91, 181, 67, 18], "600 K": [-49, 89, 123, 47], "900 K": [-49, -6, 142, 76]}, "c": {"300 K": [68, 237, 112, 36], "600 K": [7, 170, 181, 84], "900 K": [57, 114, 225, 130]}}, "conductivity_over_relaxation_time_1e18_per_ohm_m_s": {"300 K": [0.21, 0.83, 5.0, 19], "600 K": [0.98, 1.0, 4.3, 19], "900 K": [2.1, 2.0, 3.9, 19]}, "conductivity_over_relaxation_time_by_axis_1e18_per_ohm_m_s": {"a": {"300 K": [0.3, 1.2, 7.0, 25], "600 K": [1.4, 1.4, 6.0, 25], "900 K": [3.0, 2.9, 5.4, 24]}, "c": {"300 K": [0.019, 0.077, 0.84, 7.5], "600 K": [0.12, 0.14, 0.86, 7.7], "900 K": [0.3, 0.31, 0.88, 7.8]}}, "undoped_seebeck_coefficient_microvolt_per_K": {"300 K": -90, "600 K": -62, "900 K": -49}, "undoped_seebeck_coefficient_with_scattering_by_density_of_states_microvolt_per_K": {"300 K": null, "600 K": null, "900 K": -55}, "undoped_seebeck_coefficient_by_axis_microvolt_per_K": {"a": {"300 K": -89, "600 K": -64, "900 K": -54}, "c": {"300 K": -128, "600 K": -13, "900 K": 51}}, "undoped_conductivity_over_relaxation_time_1e18_per_ohm_m_s": {"300 K": 0.22, "600 K": 1.0, "900 K": 2.1}, "undoped_conductivity_over_relaxation_time_by_axis_1e18_per_ohm_m_s": {"a": {"300 K": 0.32, "600 K": 1.4, "900 K": 3.0}, "c": {"300 K": 0.023, "600 K": 0.12, "900 K": 0.3}}, "undoped_carriers_of_each_sign_per_cm3": {"300 K": 5.1e+17, "600 K": 4.8e+18, "900 K": 1.6e+19}, "fermi_level_below_the_valence_band_top_eV": {"300 K": [-0.02, 0.04, 0.14, 0.43], "600 K": [-0.07, -0.02, 0.12, 0.42], "900 K": [-0.08, -0.06, 0.08, 0.39]}, "conductivity_mass_in_electron_masses": {"300 K": [0.26, 0.34, 0.57, 1.5], "600 K": [0.49, 0.5, 0.66, 1.5], "900 K": [0.68, 0.68, 0.79, 1.5]}, "seebeck_mass_in_electron_masses": {"300 K": [0.31, 0.41, 0.51, 0.68], "600 K": [0.48, 0.49, 0.54, 0.87], "900 K": [0.56, 0.56, 0.6, 0.97]}, "highest_power_factor_over_relaxation_time_1e10_W_per_m_K2_s": {"300 K": 3.4, "600 K": 6.9, "900 K": 13}, "doping_at_that_power_factor_per_cm3": {"300 K": 3e+19, "600 K": 9e+19, "900 K": 1e+21}, "seebeck_coefficient_at_that_power_factor_microvolt_per_K": {"300 K": 129, "600 K": 133, "900 K": 83}, "with_a_coefficient_of_at_least_100_microvolt_per_K": {"highest_power_factor_over_relaxation_time_1e10_W_per_m_K2_s": {"900 K": 11}, "doping_at_that_power_factor_per_cm3": {"900 K": 4e+20}, "seebeck_coefficient_at_that_power_factor_microvolt_per_K": {"900 K": 100}}, "gap_of_these_bands_eV": 0.05}, "ground_state": {"method": "r²SCAN+rVV10", "program": "dft", "energy_above_hull_meV_per_atom": 23, "magnetic_order": "none"}, "notes_on_the_results": {"notes": ["The undoped crystal's own electrons and holes change the coefficient by 10 μV/K or more up to 10¹⁸ per cm³ at 300 K, up to 10¹⁹ at 600 K and up to 10²⁰ at 900 K, and the second set's often at heavier doping and lower temperature too. Those values, of which some even have their sign reversed, hang on the gap, and on giving electrons and holes the same relaxation time. r²SCAN usually makes a gap too narrow. HSE06 gives these bands a gap of 0.16 eV.", "The bands have a gap of 0.05 eV, against a gap of 1.07 eV without spin–orbit coupling. A narrow gap or an overlap can change much with the method, and these results with it.", "The sums count the calculated bands' states within 1.2 eV of the band edges, with BoltzTraP2's limit on the Fermi function's argument (fd._FD_XMAX) set to 60. For the second set, our script finds the mean squared velocity at each energy in bins of 0.005 meV, on up to eight randomly shifted k-meshes.", "BoltzTraP2 interpolated the bands from 655 k-points that symmetry leaves distinct, and misses further points near the edges by about 1 meV. The crystal's lattice planes lie up to 14.2 Å apart, so each k-point near a band edge was put on a line of 16 across the zone, at right angles to those planes. As a check, the sums were repeated with lines of half as many, and with a Fourier series that is smoother from one line to the next, and on a coarser mesh of the interpolated bands, each time with other random shifts. That changes the given tables of Seebeck coefficients and conductivities by 5% or less, with a coefficient's size taken as at least 86 μV/K and at most 500. Any that it changes by over 5%, or doesn't give, is null, as is an axis's coefficient wherever its conductivity is. So is any mass or power factor that rests on one, or itself changes by over 10%, or whose best doping isn't settled.", "The highest power factor is sought among the dopings of 10¹⁷ to 10²¹ per cm³ that give the coefficient the carriers' own sign, and leave the Fermi level within 0.5 eV of the gap. At 900 K it is still rising at one of those limits. At 900 K its coefficient is under 100 μV/K in size, so the carriers' own conduction of heat would leave a poor thermoelectric."]}, "run_times": {"this_property": ["r²SCAN single point, 2 runs (7 atoms): 4 s (49 k-points) and 9 s (169 k-points) on 4 vCPUs.", "r²SCAN single point with band energies (7 atoms, 49 k-points, bands at 41 k-points): 3 s on one H100 GPU.", "r²SCAN single point with band energies (7 atoms, 49 k-points, bands at 4 k-points): 9 s on 4 vCPUs (Intel Xeon Platinum 8259CL).", "r²SCAN+SOC single point with band energies, 7 runs (7 atoms, 49 k-points): from 24 s (bands at 17 k-points) to 3.9 min (bands at 188 k-points) on 4 vCPUs (Intel Xeon), summing to 11 min.", "BoltzTraP2, band interpolation and Boltzmann transport, 4 runs (7 atoms, 7 bands): from 15 s (335 irreducible k-points) to 29 s (655 irreducible k-points) on 4 vCPUs (AMD EPYC), summing to 87 s.", "Together these used 52 vCPU-minutes and 3 s of an H100."]}}